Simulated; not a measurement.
{"fragment": "Ni(CH3NC(CH2)NCH3)", "formula": "NiC4H8N2", "face": "NiSi₂(111)", "about": "Part of a network of reactions for the thermal atomic layer deposition of NiSi2 on itself. The slab was cut from the crystal at rev-vdW-DF2's lattice (a = 5.437 Å), and is 10.9 Å thick, with its lowest 50% of atoms held and Si outermost. In rev-vdW-DF2 it had the lowest surface energy of 18 endings of 9 low-index faces that aren't polar, each in its smallest cell, at chemical potentials midway between those of the film's equilibria with its two neighbouring solids. In rev-vdW-DF2's tests of this slab with Cl, CO and an adatom, a finer k-mesh than the energies' moved an energy of adsorption by up to 0.02 eV (2.5%), a wider cell (where the site was the same) by 0.009 eV (1.1%), and more held layers by 0.01 eV (1.2%), where the percentages are of those energies' mean size.", "method": "Plane-wave PAW DFT. rev-vdW-DF2 made the structures and vibrations, from starts that learned potentials proposed, and r²SCAN+rVV10, optB88-vdW and RPBE are single points on those structures. optB88-vdW is close kin to rev-vdW-DF2, so their agreement shows little, and RPBE has no dispersion, so it binds large fragments too weakly. A star marks what is adsorbed. Each fragment is alone in its cell on a clean face, where a film that grows is crowded and rough. Energies are electronic, with no zero-point energy unless they say so. The slab is Ni36Si72, with its lowest 54 atoms held, in a cell of 1.15 nm² by 30 Å, with a dipole correction. Its k-mesh is 2×2 shifted for structures and 3×3 shifted for energies, which are extrapolated from a Gaussian smearing of 0.2 eV. Each energy had a search for lower electronic states. rev-vdW-DF2's also tested for a magnet, and the other methods have spin only where it found one. Free molecules and solids were relaxed in rev-vdW-DF2 too, in cells and meshes of their own, and each method has one cutoff for them and the slab. Atoms count as bonded within 1.22 times the sum of their covalent radii plus 0.1 Å, and hollows of different stacking aren't told apart. Wavenumbers are with the slab held still, so by the reduced mass the stretch of a bond to one of its atoms is too low, by up to about half where that atom is much the lighter.", "search": "The learned potential PET-MAD relaxed 112 starts, which were made by docking it at random sites. It then tried 96 changes to the lowest. Another learned potential relaxed 144 more starts. DFT relaxed 5 of the proposed structures.", "known_errors": ["Against 9 binding energies of H, O and small molecules on Ru, Rh and Ir, derived from measurements, the mean absolute error was 0.33 eV (29% of the mean size) in rev-vdW-DF2, 0.49 (43%) in r²SCAN+rVV10, 0.33 (29%) in optB88-vdW and 0.29 (25%) in RPBE. In rev-vdW-DF2, all of them were too strong. RPBE's error is mostly that of NH₃ and two alkanes, which it binds too weakly or not at all. In rev-vdW-DF2, 7 differences between them of over 0.2 eV (0.61 on average) were 25% off, and 100% had the right sign. So rev-vdW-DF2 missed our pass mark (0.2 eV and 25%, with differences under 50% off and 85% right in sign). Trends between faces are barely tested. No measured case had a halogen, a precursor or a large ligand, or was on Mo or a compound.", "In all 26 whole reactions that were checked against tabulated enthalpies (of metal halides, carbonyls and RuO₄), all four methods put the way from the gaseous precursor to the film too far uphill, by a mean 1.6 to 1.9 eV a molecule (47% to 57% of the mean size). Their spread doesn't show this error, and how it's shared among the steps is unknown.", "A random 75 early fragments were searched again, about three times as hard and from another seed. In rev-vdW-DF2 that found a state over 0.1 eV lower (3% of a mean formation energy) in 6 of them, by at most 0.8 eV. The larger ones among them had had about 50 to 65 starts on PET-MAD, where later ones have 112."], "first_starts_that_became_something_else_on_PET-MAD": {"Ni* + CH3NC(CH2)NCH3*": 2}, "formation_energy_eV": {"reaction": "Ni(solid) + 4 CH4(g) + 2 NH3(g) → Ni(CH3NC(CH2)NCH3)* + 7 H2(g)", "rev-vdW-DF2": 3.57, "r²SCAN+rVV10": 4.15, "optB88-vdW": 3.46, "RPBE": 5.48, "range": "2.02 eV, 48% of their mean size (0.69 eV without RPBE)", "signs": "agree"}, "in_rev-vdW-DF2": {"bonded": "Ni to 3 Ni and 4 Si; C to 1 Si; N to 1 Si", "bonds_to_the_slab_Å": {"Ni1–Si(s)": [2.27, 2.3, 2.32, 2.39], "Ni1–Ni(s)": [2.62, 2.63, 2.65], "C2–Si(s)": [2.06], "N6–Si(s)": [1.77]}, "own_bonds_Å": {"C2–C5": 1.48, "C5–N6": 1.4, "N6–C7": 1.46, "Ni1–N11": 2.06, "C5–N11": 1.32, "N11–C12": 1.47}, "bader_charge_e": -1.33, "bader_charges_e": {"Ni1": -0.06, "C2": -0.48, "C5": 0.92, "N6": -1.42, "C7": 0.34, "N11": -1.08, "C12": 0.31}, "work_function_eV": {"clean": 4.74, "with_it": 4.09}, "d_band_centre_of_the_bonded_atoms_when_clean_eV": -2.67, "largest_move_of_a_slab_atom_Å": 0.25, "poses_and_their_eV_above_it_on_the_structures_mesh": [["Ni to 3 Ni and 4 Si; C to 1 Si; N to 1 Si", 0.0], ["Ni to 3 Ni and 4 Si; N to 1 Si", 0.34], ["Ni to 2 Ni and 4 Si; C to 1 Si; C to 1 Ni; N to 1 Si (×2)", 0.57]], "structure_Å": "Ni1 0.00 0.00 0.67; C2 3.08 -2.09 2.18; H3 3.76 -1.38 2.67; H4 3.28 -3.10 2.55; C5 1.65 -1.71 2.21; N6 0.74 -2.69 1.80; C7 0.59 -3.86 2.66; H8 1.52 -4.47 2.71; H9 0.31 -3.55 3.68; H10 -0.20 -4.50 2.25; N11 1.19 -0.48 2.29; C12 2.06 0.54 2.87; H13 1.51 1.49 2.93; H14 2.35 0.24 3.89; H15 2.99 0.72 2.30; Si(s) -0.12 -0.02 -1.60; Ni(s) -0.11 2.21 -0.74; Ni(s) 1.81 -1.10 -0.89; Ni(s) -1.98 -1.18 -0.64; Si(s) -2.00 1.07 0.14; Si(s) 0.01 -2.34 0.21; Si(s) 1.85 1.12 -0.12; Si(s) 3.62 -2.20 0.19"}, "doubts": ["Some of these results are doubtful; see the notes after them."], "notes_on_the_results": {"doubts": ["In DFT 1 of its 5 starts didn't stay whole, and the lowest of those became Ni* + CH3NC(CH2)NCH3*, so this minimum may be a high and short-lived one, whose energy is no guide to how strongly the face binds it."]}, "run_times": ["a search for a fragment's poses with the learned potential PET-MAD (123 atoms): 1,005 s on 16 vCPUs (AMD EPYC).", "relaxations with a learned potential, and not DFT (123 atoms): 30 s on one shared H100.", "rev-vdW-DF2 relaxation of a slab, 6 runs (108 to 123 atoms): 33 to 751 s each on 16 vCPUs (AMD EPYC, Intel Xeon).", "rev-vdW-DF2 single point on a slab, with a search for lower electronic states, 3 runs (108 to 123 atoms): 26 to 1,211 s each on 16 vCPUs (AMD EPYC, Intel Xeon).", "r²SCAN+rVV10 single point on a slab, with a search for lower electronic states, 2 runs (108 to 123 atoms): 154 to 159 s each on 16 vCPUs (AMD EPYC).", "optB88-vdW single point on a slab, with a search for lower electronic states, 2 runs (108 to 123 atoms): 47 to 205 s each on 16 vCPUs (AMD EPYC, Intel Xeon).", "RPBE single point on a slab, with a search for lower electronic states, 2 runs (108 to 123 atoms): 34 to 56 s each on 16 vCPUs (AMD EPYC).", "rev-vdW-DF2 force constants of an adsorbate by finite differences in the DFT code, 3 runs (123 atoms): 532 to 1,782 s each on 16 vCPUs (AMD EPYC, Intel Xeon)."]}